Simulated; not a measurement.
{"formula": "MgGeTeO6", "space_group": "P-31c", "property": "point defect", "of": {"defect": "Co on Mg's site"}, "method": {"name": "DD-RSH-CAM supercell at one k-point, with the atoms held where r²SCAN left them after a search in PBEsol, and corrected for its size", "program": "VASP 6.6.1, with our DFT code for the band gap and the permittivities, and pydefect 0.10.1 for the correction", "known_error": "Only four levels of V to Ni in semiconductors were checked, which were 0.5 eV from measured ones on average and up to 1.2."}, "notes": ["Charges from +3 to −1 were calculated, in a supercell of 72 atoms whose images lie 9.9 Å apart. There, at one mean-value k-point, away from Γ, VASP relaxed 24 defect structures with PBEsol, and then, with r²SCAN, the best at each charge that the defect held. A relaxation stops, often at its first step in the second functional, once it is predicted to gain under 4 meV more in the first or 8 meV in the second, and that gain is counted. One that runs out of steps may have up to 50 meV left. The size correction (after Kumagai and Oba) uses a static permittivity of 7.8 to 10.6 by axis.", "Where Co has a partly filled d or f shell, its levels are less sure, since its structures and spins come from semilocal functionals, and a hybrid too can misplace such a shell.", "Only the nearest neighbours are listed, so longer bonds may be left out.", "The remaining notes are on the crystal's structure and ground state.", "The gap in r²SCAN is typically 20 to 30% too narrow, by our tests."], "caution": "Some of these results are doubtful; see the notes after them.", "structure": {"cell": {"a": 4.969, "c": 9.096}, "sites": [["Mg", "2b", 0, 0, 0], ["Ge", "2c", "1/3", "2/3", 0.25], ["Te", "2d", "2/3", "1/3", 0.25], ["O", "12i", 0.0045, 0.359, 0.1354]], "relaxed_in": "r²SCAN", "starting_structure": "a calculated one from the Alexandria database"}, "values": {"host_band_gap_eV": 6.58, "stable_charges": [2, 1, 0], "transition_levels": [{"charges": "+2/+1", "above_valence_band_eV": 0.4, "below_conduction_band_eV": 6.18}, {"charges": "+1/0", "above_valence_band_eV": 2.0, "below_conduction_band_eV": 4.59}]}, "ground_state": {"method": "r²SCAN", "program": "our DFT code", "energy_above_hull_meV_per_atom": 0, "magnetic_order": "none"}, "notes_on_the_results": {"notes": ["VASP then ran DD-RSH-CAM on five of the defect's structures and on the perfect cell, with the atoms held. Those are the states that were stable in r²SCAN or might become so, with any other spin that lay lowest in PBEsol but that neither of the two could hold, and the hybrid hasn't tested any other charge. The valence-band top is the perfect cell's highest level, moved by r²SCAN's step from its k-point to the true top, and the gap of 6.6 eV is DD-RSH-CAM's by our DFT code. These values leave out spin–orbit coupling, which hardly changes the ground state's gap. DD-RSH-CAM's share of exact exchange falls from 100% at short range to 29% at long range, which is the inverse of the crystal's electronic permittivity, and is half way between at 0.3 Å.", "As the Fermi level rises through the gap, the defect's charge goes from +2 to +1, then 0. (+2/+1) lies 0.40 eV above the valence-band top and 6.18 eV below the conduction-band bottom. (+1/0) lies 2.00 eV above the valence-band top and 4.59 eV below the conduction-band bottom. No negative state was found to be stable in the gap.", "Counting from the valence-band top, the study from r²SCAN's energies, in HSE06's gap of 4.7 eV, has (+2/+1) at 0.58 eV; (+1/0) at 1.67 eV. That puts (+2/+1) 4.14 eV and (+1/0) 3.06 eV below HSE06's conduction-band bottom.", "At a charge of +1, with four unpaired electrons and 88% of the atoms' spin on one Co, it has 6 O at 2.09 Å, where Mg had 6 O at 2.16 Å. At a charge of 0, with three unpaired electrons and 96% of the atoms' spin on one Co, it has 6 O at 2.15 Å, where Mg had 6 O at 2.16 Å. At a charge of +2, with five unpaired electrons and 69% of the atoms' spin on one Co, it has 6 O at 2.05 Å, where Mg had 6 O at 2.16 Å.", "In DD-RSH-CAM some of the charge is in a band at a charge of −1, so that state is left out.", "At a charge of +2, DD-RSH-CAM leaves a force of 5.2 eV/Å, net of any in the perfect cell, on an atom, so that state might gain up to some tenths of an eV by relaxing.", "In the study in r²SCAN, the last hole at a charge of +2 is bound hardly more deeply, if at all, than one that traps itself in the perfect crystal, which gains 0.76 eV with its self-interaction avoided. So it may belong or pass to the host, and that charge may not be stable. In our tests on nine oxides of Zn, Cd or main-group metals, DD-RSH-CAM's gap was always wider than the measured one, by 0.7 eV on average. So this gap may be too wide, and levels may lie nearer one edge or both than is given."]}, "run_times": {"this_property": ["Our DFT code, r²SCAN DFPT permittivity and Born charges with their ground state (18 atoms, 75 k-points, further k-points of its own for the field's response): 13 s on 16 vCPUs (AMD EPYC).", "Our DFT code, RPA@r²SCAN dielectric matrix at one q-point with its ground state (18 atoms, 4 k-points, 811 empty bands, 150 eV screening cutoff): 14 s on 16 vCPUs (AMD EPYC).", "Our DFT code, DD-RSH-CAM single point (18 atoms, 32 k-points): 18 s on 16 vCPUs (AMD EPYC).", "Our DFT code, DD-RSH-CAM's screened stand-in single point with band energies (18 atoms, 32 k-points, bands at 3 k-points): 44 s on 16 vCPUs (AMD EPYC).", "Our DFT code, r²SCAN single point (18 atoms, 75 k-points): 8 s on 4 vCPUs (Intel Xeon Platinum 8488C).", "Our DFT code, HSE06 single point with band energies (18 atoms, 32 k-points, bands at 3 k-points): 45 s on 16 vCPUs (Intel Xeon Platinum 8488C).", "Our DFT code, r²SCAN single point with band energies (18 atoms, 144 k-points, bands at 4 k-points): 15 s on 4 vCPUs (Intel Xeon 6975P-C).", "Our DFT code, r²SCAN DFPT Γ-point phonons, permittivity and Born charges with their ground state (18 atoms, 75 k-points, further k-points of its own for the field's response): 29 s on 16 vCPUs (AMD EPYC).", "pydefect, finite-size charge corrections, 28 runs: 2 to 3 s each on 4 vCPUs, summing to 60 s.", "Its runs, timed or not, include those on the perfect crystal, and the semilocal search for the defect's structures."]}}